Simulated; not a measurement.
{"material": "amorphous Sr₀.₉Y₀.₁O₁.₀₅ on 4H-SiC", "family": "amorphous insulators on GaN and silicon carbide", "design": {"channel": "4H-SiC", "host": "Sr", "guest": "Y", "share": 0.1, "nitrogen": 0}, "what": "one periodic stack of amorphous Sr₀.₉Y₀.₁O₁.₀₅ and 4H-SiC(0001), with two interfaces", "formula": "Sr41Y4C120H24O59Si120", "method": "Quenched from the melt with the learned potential PET-MAD, and partly relaxed in r²SCAN with the channel's inner planes held. The barriers use this stack's line-up, HSE06 edges for the channel, and dielectric-dependent PBE0 edges for the vibrating glass. The channel is two mirrored halves, whose backs are capped with hydrogen and face each other across a gap.", "check_against_measurements": {"summary": "Barriers for holes were compared with 18 photoemission values from three groups, mostly of simple oxides on GaN. A change of insulator within one group's values was 0.63 eV off, against 1.03 eV for predicting no change, but among the metal oxides alone it was hardly better than predicting no change. Barriers for electrons failed the same check (1.6 eV off, no better than no change), and oxynitrides, the interface's own dipole and the other properties are unchecked.", "properties": {"barrier for holes": {"bar": "missed, with an error in a change of 0.63 eV, where 0.5 was allowed and predicting no change gives 1.03", "least_change_taken_as_resolved": "0.65 eV"}}, "failed": {"barrier for electrons": "an error in a change of 1.63 eV, against a bar of 0.50 and 1.60 for predicting no change"}}, "known_limit": "Against 12 measured cases on GaN and SiC, ten of this method's conduction edges were within about 0.8 eV, as often high as low. MgO's was about 3 eV too low, and that of an oxide of Al and Ti 1.5 eV too high. So a change in the barrier for electrons between insulators was no better than predicting none.", "caveats": ["By our own rule, a cell is partly crystallised if its cations' strongest Bragg peak is over half a perfect crystal's. Glassy ones have 0.15 to 0.4 of it, and some lie between.", "The hybrid's gaps of these glasses can miss those of real films by about 2 eV either way. Silica's is 9.9 eV against a measured 8.9 (Afanas'ev and Stesmans, 2000), and MgO's barriers on GaN are 2.3 eV for holes and 0.1 for electrons, against a measured 1.2 and 2.8 (Supardan and colleagues, 2019)."], "quench_ps": 13.8, "partly_crystallised": false, "strongest_bragg_peak_of_the_cations": 0.438, "barriers_ev": {"electrons": -1.644, "holes": 2.845}, "r2scan_gap_at_one_k_point_ev": 0.051, "largest_force_left_ev_angstrom": 0.065, "structure_from_learned_potential": {"lattice_angstrom": [[9.228, 5.328, 0.0], [-9.228, 5.328, 0.0], [0.0, 0.0, 52.471]], "sites_fractional": [["Si", 0.9984, 0.5003, 0.5232], ["Si", 0.165, 0.8304, 0.5122], ["Si", 0.0059, 0.9994, 0.5232], ["Si", 0.1659, 0.3321, 0.5239], ["Si", 0.3355, 0.6684, 0.5231], ["Si", 0.3352, 0.1702, 0.5231], ["Si", 0.5018, 0.5021, 0.5234], ["Si", 0.669, 0.8381, 0.5235], ["Si", 0.4957, 0.9948, 0.5229], ["Si", 0.6666, 0.3351, 0.5237], ["Si", 0.8334, 0.6648, 0.5235], ["Si", 0.8342, 0.1698, 0.5234], ["C", 0.167, 0.6641, 0.5096], ["C", 0.3321, 0.0005, 0.5098], ["C", 0.1684, 0.1675, 0.5105], ["C", 0.3329, 0.5001, 0.511], ["C", 0.5004, 0.8332, 0.5102], ["C", 0.5007, 0.3343, 0.5106], ["C", 0.6692, 0.6695, 0.511], ["C", 0.8382, 0.0028, 0.5111], ["C", 0.6635, 0.1648, 0.5112], ["C", 0.8333, 0.5, 0.5104], ["C", 0.9979, 0.8308, 0.5094], ["C", 0.0011, 0.3354, 0.5108], ["Si", 0.1666, 0.6646, 0.4734], ["Si", 0.3346, 0.0017, 0.4734], ["Si", 0.1669, 0.1677, 0.4748], ["Si", 0.3335, 0.4998, 0.475], ["Si", 0.5009, 0.8332, 0.4746], ["Si", 0.5002, 0.334, 0.4748], ["Si", 0.6667, 0.6668, 0.475], ["Si", 0.8343, 0.0009, 0.4751], ["Si", 0.6664, 0.1663, 0.4751], ["Si", 0.8324, 0.4992, 0.4748], ["Si", 0.9979, 0.8328, 0.4733], ["Si", 0.9999, 0.3333, 0.4749], ["C", 0.1667, 0.5, 0.4624], ["C", 0.3333, 0.8333, 0.4624], ["C", 0.1667, 1.0, 0.4624], ["C", 0.3333, 0.3333, 0.4624], ["C", 0.5, 0.6667, 0.4624], ["C", 0.5, 0.1667, 0.4624], ["C", 0.6667, 0.5, 0.4624], ["C", 0.8333, 0.8333, 0.4624], ["C", 0.6667, 1.0, 0.4624], ["C", 0.8333, 0.3333, 0.4624], ["C", 0.0, 0.6667, 0.4624], ["C", 0.0, 0.1667, 0.4624], ["Si", 0.1667, 0.5, 0.4263], ["Si", 0.3333, 0.8333, 0.4263], ["Si", 0.1667, 1.0, 0.4263], ["Si", 0.3333, 0.3333, 0.4263], ["Si", 0.5, 0.6667, 0.4263], ["Si", 0.5, 0.1667, 0.4263], ["Si", 0.6667, 0.5, 0.4263], ["Si", 0.8333, 0.8333, 0.4263], ["Si", 0.6667, 1.0, 0.4263], ["Si", 0.8333, 0.3333, 0.4263], ["Si", 0.0, 0.6667, 0.4263], ["Si", 0.0, 0.1667, 0.4263], ["C", 0.1667, 0.6667, 0.4143], ["C", 0.3333, 0.0, 0.4143], ["C", 0.1667, 0.1667, 0.4143], ["C", 0.3333, 0.5, 0.4143], ["C", 0.5, 0.8333, 0.4143], ["C", 0.5, 0.3333, 0.4143], ["C", 0.6667, 0.6667, 0.4143], ["C", 0.8333, 0.0, 0.4143], ["C", 0.6667, 0.1667, 0.4143], ["C", 0.8333, 0.5, 0.4143], ["C", 0.0, 0.8333, 0.4143], ["C", 0.0, 0.3333, 0.4143], ["Si", 0.1667, 0.6667, 0.3783], ["Si", 0.3333, 0.0, 0.3783], ["Si", 0.1667, 0.1667, 0.3783], ["Si", 0.3333, 0.5, 0.3783], ["Si", 0.5, 0.8333, 0.3783], ["Si", 0.5, 0.3333, 0.3783], ["Si", 0.6667, 0.6667, 0.3783], ["Si", 0.8333, 0.0, 0.3783], ["Si", 0.6667, 0.1667, 0.3783], ["Si", 0.8333, 0.5, 0.3783], ["Si", 0.0, 0.8333, 0.3783], ["Si", 0.0, 0.3333, 0.3783], ["C", 1.0, 0.5, 0.3664], ["C", 0.1667, 0.8333, 0.3664], ["C", 0.0, 0.0, 0.3664], ["C", 0.1667, 0.3333, 0.3664], ["C", 0.3333, 0.6667, 0.3664], ["C", 0.3333, 0.1667, 0.3664], ["C", 0.5, 0.5, 0.3664], ["C", 0.6667, 0.8333, 0.3664], ["C", 0.5, 1.0, 0.3664], ["C", 0.6667, 0.3333, 0.3664], ["C", 0.8333, 0.6667, 0.3664], ["C", 0.8333, 0.1667, 0.3664], ["Si", 1.0, 0.5, 0.3303], ["Si", 0.1667, 0.8333, 0.3303], ["Si", 0.0, 0.0, 0.3303], ["Si", 0.1667, 0.3333, 0.3303], ["Si", 0.3333, 0.6667, 0.3303], ["Si", 0.3333, 0.1667, 0.3303], ["Si", 0.5, 0.5, 0.3303], ["Si", 0.6667, 0.8333, 0.3303], ["Si", 0.5, 1.0, 0.3303], ["Si", 0.6667, 0.3333, 0.3303], ["Si", 0.8333, 0.6667, 0.3303], ["Si", 0.8333, 0.1667, 0.3303], ["C", 0.1667, 0.6667, 0.3183], ["C", 0.3333, 0.0, 0.3183], ["C", 0.1667, 0.1667, 0.3183], ["C", 0.3333, 0.5, 0.3183], ["C", 0.5, 0.8333, 0.3183], ["C", 0.5, 0.3333, 0.3183], ["C", 0.6667, 0.6667, 0.3183], ["C", 0.8333, 0.0, 0.3183], ["C", 0.6667, 0.1667, 0.3183], ["C", 0.8333, 0.5, 0.3183], ["C", 0.0, 0.8333, 0.3183], ["C", 0.0, 0.3333, 0.3183], ["H", 0.1667, 0.6667, 0.2979], ["H", 0.3333, 0.0, 0.2979], ["H", 0.1667, 0.1667, 0.2979], ["H", 0.3333, 0.5, 0.2979], ["H", 0.5, 0.8333, 0.2979], ["H", 0.5, 0.3333, 0.2979], ["H", 0.6667, 0.6667, 0.2979], ["H", 0.8333, 0.0, 0.2979], ["H", 0.6667, 0.1667, 0.2979], ["H", 0.8333, 0.5, 0.2979], ["H", 0.0, 0.8333, 0.2979], ["H", 0.0, 0.3333, 0.2979], ["Si", 0.9959, 0.4961, 0.9994], ["Si", 0.1643, 0.8277, 0.9983], ["Si", 0.0037, 0.9959, 0.9985], ["Si", 0.1664, 0.3327, 0.9994], ["Si", 0.338, 0.6721, 0.9985], ["Si", 0.3325, 0.1681, 0.9998], ["Si", 0.4976, 0.5014, 0.9998], ["Si", 0.6723, 0.8345, 0.9987], ["Si", 0.503, 0.0076, 0.9987], ["Si", 0.6639, 0.3403, 0.999], ["Si", 0.832, 0.6663, 0.9996], ["Si", 0.834, 0.1649, 0.9996], ["C", 0.1669, 0.6643, 0.0112], ["C", 0.3317, 0.999, 0.0109], ["C", 0.1663, 0.1667, 0.0118], ["C", 0.3319, 0.502, 0.0116], ["C", 0.5044, 0.8388, 0.0108], ["C", 0.4966, 0.3344, 0.0123], ["C", 0.6653, 0.6661, 0.0119], ["C", 0.8368, 0.9993, 0.0116], ["C", 0.6682, 0.1714, 0.0114], ["C", 0.833, 0.5009, 0.0121], ["C", 0.0008, 0.8305, 0.0118], ["C", 0.0002, 0.3324, 0.0118], ["Si", 0.1666, 0.6663, 0.0473], ["Si", 0.3328, 0.9995, 0.0473], ["Si", 0.1664, 0.1666, 0.0476], ["Si", 0.3329, 0.5004, 0.0476], ["Si", 0.501, 0.8345, 0.0472], ["Si", 0.4994, 0.3336, 0.0478], ["Si", 0.6664, 0.6666, 0.0477], ["Si", 0.834, 0.9996, 0.0474], ["Si", 0.6669, 0.1675, 0.0474], ["Si", 0.8334, 0.5001, 0.0477], ["Si", 0.0003, 0.8328, 0.0475], ["Si", 0.0001, 0.3332, 0.0476], ["C", 0.1667, 0.5, 0.0599], ["C", 0.3333, 0.8333, 0.0599], ["C", 0.1667, 1.0, 0.0599], ["C", 0.3333, 0.3333, 0.0599], ["C", 0.5, 0.6667, 0.0599], ["C", 0.5, 0.1667, 0.0599], ["C", 0.6667, 0.5, 0.0599], ["C", 0.8333, 0.8333, 0.0599], ["C", 0.6667, 1.0, 0.0599], ["C", 0.8333, 0.3333, 0.0599], ["C", 0.0, 0.6667, 0.0599], ["C", 0.0, 0.1667, 0.0599], ["Si", 0.1667, 0.5, 0.096], ["Si", 0.3333, 0.8333, 0.096], ["Si", 0.1667, 1.0, 0.096], ["Si", 0.3333, 0.3333, 0.096], ["Si", 0.5, 0.6667, 0.096], ["Si", 0.5, 0.1667, 0.096], ["Si", 0.6667, 0.5, 0.096], ["Si", 0.8333, 0.8333, 0.096], ["Si", 0.6667, 1.0, 0.096], ["Si", 0.8333, 0.3333, 0.096], ["Si", 0.0, 0.6667, 0.096], ["Si", 0.0, 0.1667, 0.096], ["C", 0.1667, 0.6667, 0.108], ["C", 0.3333, 0.0, 0.108], ["C", 0.1667, 0.1667, 0.108], ["C", 0.3333, 0.5, 0.108], ["C", 0.5, 0.8333, 0.108], ["C", 0.5, 0.3333, 0.108], ["C", 0.6667, 0.6667, 0.108], ["C", 0.8333, 0.0, 0.108], ["C", 0.6667, 0.1667, 0.108], ["C", 0.8333, 0.5, 0.108], ["C", 0.0, 0.8333, 0.108], ["C", 0.0, 0.3333, 0.108], ["Si", 0.1667, 0.6667, 0.144], ["Si", 0.3333, 0.0, 0.144], ["Si", 0.1667, 0.1667, 0.144], ["Si", 0.3333, 0.5, 0.144], ["Si", 0.5, 0.8333, 0.144], ["Si", 0.5, 0.3333, 0.144], ["Si", 0.6667, 0.6667, 0.144], ["Si", 0.8333, 0.0, 0.144], ["Si", 0.6667, 0.1667, 0.144], ["Si", 0.8333, 0.5, 0.144], ["Si", 0.0, 0.8333, 0.144], ["Si", 0.0, 0.3333, 0.144], ["C", 1.0, 0.5, 0.1559], ["C", 0.1667, 0.8333, 0.1559], ["C", 0.0, 0.0, 0.1559], ["C", 0.1667, 0.3333, 0.1559], ["C", 0.3333, 0.6667, 0.1559], ["C", 0.3333, 0.1667, 0.1559], ["C", 0.5, 0.5, 0.1559], ["C", 0.6667, 0.8333, 0.1559], ["C", 0.5, 1.0, 0.1559], ["C", 0.6667, 0.3333, 0.1559], ["C", 0.8333, 0.6667, 0.1559], ["C", 0.8333, 0.1667, 0.1559], ["Si", 1.0, 0.5, 0.1919], ["Si", 0.1667, 0.8333, 0.1919], ["Si", 0.0, 0.0, 0.1919], ["Si", 0.1667, 0.3333, 0.1919], ["Si", 0.3333, 0.6667, 0.1919], ["Si", 0.3333, 0.1667, 0.1919], ["Si", 0.5, 0.5, 0.1919], ["Si", 0.6667, 0.8333, 0.1919], ["Si", 0.5, 1.0, 0.1919], ["Si", 0.6667, 0.3333, 0.1919], ["Si", 0.8333, 0.6667, 0.1919], ["Si", 0.8333, 0.1667, 0.1919], ["C", 0.1667, 0.6667, 0.204], ["C", 0.3333, 0.0, 0.204], ["C", 0.1667, 0.1667, 0.204], ["C", 0.3333, 0.5, 0.204], ["C", 0.5, 0.8333, 0.204], ["C", 0.5, 0.3333, 0.204], ["C", 0.6667, 0.6667, 0.204], ["C", 0.8333, 0.0, 0.204], ["C", 0.6667, 0.1667, 0.204], ["C", 0.8333, 0.5, 0.204], ["C", 0.0, 0.8333, 0.204], ["C", 0.0, 0.3333, 0.204], ["H", 0.1667, 0.6667, 0.2244], ["H", 0.3333, 0.0, 0.2244], ["H", 0.1667, 0.1667, 0.2244], ["H", 0.3333, 0.5, 0.2244], ["H", 0.5, 0.8333, 0.2244], ["H", 0.5, 0.3333, 0.2244], ["H", 0.6667, 0.6667, 0.2244], ["H", 0.8333, 0.0, 0.2244], ["H", 0.6667, 0.1667, 0.2244], ["H", 0.8333, 0.5, 0.2244], ["H", 0.0, 0.8333, 0.2244], ["H", 0.0, 0.3333, 0.2244], ["Sr", 0.3944, 0.381, 0.7008], ["O", 0.8479, 0.6731, 0.5541], ["Sr", 0.5938, 0.7193, 0.7536], ["O", 0.4644, 0.9784, 0.5533], ["O", 0.4289, 0.1902, 0.7241], ["Sr", 0.5565, 0.3611, 0.7569], ["O", 0.6937, 0.2571, 0.776], ["O", 0.986, 0.4859, 0.9683], ["O", 0.4578, 0.2439, 0.8428], ["O", 0.5366, 0.3893, 0.6643], ["Sr", 0.6011, 0.9489, 0.8805], ["O", 0.8808, 0.3148, 0.6737], ["O", 0.7722, 0.6649, 0.6239], ["O", 0.7874, 0.0937, 0.9094], ["Sr", 0.5359, 0.6035, 0.6449], ["O", 0.1865, 0.344, 0.9131], ["O", 0.4142, 0.5688, 0.6055], ["O", 0.5451, 0.6429, 0.7091], ["Sr", 0.3835, 0.4995, 0.8837], ["O", 0.3232, 0.9042, 0.6094], ["O", 0.8567, 0.9457, 0.7325], ["O", 0.5042, 0.5038, 0.5539], ["Sr", 0.9722, 0.1171, 0.9401], ["O", 0.3502, 0.6829, 0.9675], ["Sr", 0.6167, 0.1669, 0.821], ["O", 0.682, 0.8308, 0.9678], ["Sr", 0.939, 0.9128, 0.6403], ["Sr", 0.4269, 0.166, 0.6382], ["Sr", 0.7264, 0.2463, 0.9416], ["Sr", 0.8019, 0.7399, 0.7059], ["O", 0.5688, 0.8878, 0.7781], ["Sr", 0.6571, 0.6435, 0.9385], ["O", 0.5057, 0.0248, 0.9675], ["Sr", 0.3442, 0.3295, 0.5835], ["O", 0.3051, 0.7982, 0.7193], ["Sr", 0.8484, 0.5088, 0.5849], ["Sr", 0.5049, 0.8358, 0.6929], ["O", 0.6679, 0.8513, 0.554], ["Sr", 0.8238, 0.0975, 0.7661], ["O", 0.14, 0.5578, 0.7869], ["Sr", 0.3179, 0.0006, 0.9414], ["O", 0.4183, 0.4759, 0.7728], ["O", 0.7603, 0.5106, 0.7293], ["Sr", 0.1729, 0.5142, 0.9422], ["O", 0.3323, 0.1743, 0.9684], ["Sr", 0.9676, 0.6455, 0.9408], ["O", 0.1619, 0.3225, 0.5549], ["Sr", 0.8104, 0.4829, 0.6464], ["Sr", 0.9401, 0.0884, 0.582], ["O", 0.0093, 0.3438, 0.7383], ["O", 0.8703, 0.442, 0.9093], ["O", 0.4597, 0.0184, 0.668], ["O", 0.1297, 0.1799, 0.617], ["Sr", 0.3356, 0.3354, 0.8167], ["Sr", 0.6602, 0.2722, 0.7001], ["Sr", 0.2584, 0.9638, 0.6981], ["Sr", 0.215, 0.9197, 0.5699], ["O", 0.8357, 0.161, 0.9689], ["O", 0.8165, 0.2708, 0.8489], ["Sr", 0.4783, 0.0008, 0.7491], ["Sr", 0.1269, 0.5196, 0.701], ["O", 0.3231, 0.6758, 0.5534], ["O", 0.5116, 0.4187, 0.9115], ["O", 0.452, 0.9302, 0.8403], ["Sr", 0.6763, 0.6863, 0.5821], ["O", 0.291, 0.4993, 0.8386], ["O", 0.6813, 0.078, 0.7196], ["O", 0.8358, 0.1801, 0.5539], ["Sr", 0.1168, 0.3574, 0.6471], ["O", 0.081, 0.2506, 0.7938], ["O", 0.3372, 0.1583, 0.5537], ["O", 0.0244, 0.9819, 0.5532], ["O", 0.6535, 0.3581, 0.9689], ["Y", 0.1866, 0.4126, 0.7666], ["O", 0.1624, 0.8137, 0.9671], ["Sr", 0.6427, 0.1518, 0.5801], ["O", 0.2924, 0.6263, 0.6629], ["Sr", 0.172, 0.5056, 0.5832], ["O", 0.4704, 0.067, 0.8997], ["Sr", 0.9521, 0.3017, 0.8881], ["O", 0.8259, 0.6663, 0.9689], ["O", 0.8053, 0.9554, 0.6737], ["Sr", 0.542, 0.8705, 0.9413], ["Y", 0.2098, 0.7482, 0.6406], ["O", 0.0188, 0.9891, 0.9682], ["O", 0.1402, 0.289, 0.6899], ["Sr", 0.6357, 0.3295, 0.8851], ["Sr", 0.3227, 0.0155, 0.8636], ["O", 0.1703, 0.3315, 0.9678], ["Sr", 0.3853, 0.7332, 0.8121], ["O", 0.0469, 0.5556, 0.6195], ["Sr", 0.4826, 0.8187, 0.5876], ["O", 0.6672, 0.2754, 0.6196], ["Y", 0.9018, 0.1253, 0.7044], ["O", 0.6733, 0.3435, 0.5543], ["O", 0.5113, 0.7245, 0.9038], ["O", 0.0103, 0.5185, 0.5537], ["Sr", 0.909, 0.4754, 0.7605], ["O", 0.078, 0.8125, 0.6638], ["Sr", 0.0405, 0.3978, 0.8244], ["Sr", 0.7059, 0.0901, 0.6461], ["Y", 0.3506, 0.3365, 0.9428], ["O", 0.7214, 0.9683, 0.6093], ["O", 0.4855, 0.5016, 0.9685]]}, "structure_after_r2scan": {"lattice_angstrom": [[9.228, 5.328, 0.0], [-9.228, 5.328, 0.0], [0.0, 0.0, 52.471]], "sites_fractional": [["Si", 0.9989, 0.5009, 0.5229], ["Si", 0.1645, 0.8298, 0.512], ["Si", 0.0093, 0.0009, 0.5234], ["Si", 0.1632, 0.3295, 0.5232], ["Si", 0.3344, 0.6658, 0.5233], ["Si", 0.3375, 0.1683, 0.5226], ["Si", 0.4974, 0.4992, 0.5233], ["Si", 0.6692, 0.837, 0.5238], ["Si", 0.4938, 0.991, 0.5223], ["Si", 0.6674, 0.3407, 0.5231], ["Si", 0.8354, 0.6661, 0.5235], ["Si", 0.8307, 0.1706, 0.524], ["C", 0.1678, 0.6645, 0.5098], ["C", 0.3322, 0.999, 0.5095], ["C", 0.1702, 0.1672, 0.5105], ["C", 0.3305, 0.4984, 0.511], ["C", 0.5008, 0.8308, 0.5104], ["C", 0.5003, 0.3349, 0.5104], ["C", 0.6679, 0.6679, 0.5118], ["C", 0.8384, 0.0035, 0.5122], ["C", 0.6613, 0.1657, 0.5117], ["C", 0.8349, 0.5018, 0.5103], ["C", 0.9982, 0.8318, 0.5095], ["C", 0.9985, 0.3339, 0.511], ["Si", 0.1668, 0.6647, 0.4732], ["Si", 0.3343, 0.0013, 0.4731], ["Si", 0.1674, 0.1676, 0.4747], ["Si", 0.3331, 0.4997, 0.4749], ["Si", 0.501, 0.8325, 0.4746], ["Si", 0.4998, 0.3341, 0.4746], ["Si", 0.6664, 0.6663, 0.4752], ["Si", 0.8347, 0.0014, 0.4754], ["Si", 0.666, 0.1664, 0.4751], ["Si", 0.8328, 0.4996, 0.4746], ["Si", 0.998, 0.8329, 0.4732], ["Si", 0.9991, 0.3328, 0.4749], ["C", 0.1667, 0.5, 0.4624], ["C", 0.3333, 0.8333, 0.4624], ["C", 0.1667, 1.0, 0.4624], ["C", 0.3333, 0.3333, 0.4624], ["C", 0.5, 0.6667, 0.4624], ["C", 0.5, 0.1667, 0.4624], ["C", 0.6667, 0.5, 0.4624], ["C", 0.8333, 0.8333, 0.4624], ["C", 0.6667, 1.0, 0.4624], ["C", 0.8333, 0.3333, 0.4624], ["C", 0.0, 0.6667, 0.4624], ["C", 0.0, 0.1667, 0.4624], ["Si", 0.1667, 0.5, 0.4263], ["Si", 0.3333, 0.8333, 0.4263], ["Si", 0.1667, 1.0, 0.4263], ["Si", 0.3333, 0.3333, 0.4263], ["Si", 0.5, 0.6667, 0.4263], ["Si", 0.5, 0.1667, 0.4263], ["Si", 0.6667, 0.5, 0.4263], ["Si", 0.8333, 0.8333, 0.4263], ["Si", 0.6667, 1.0, 0.4263], ["Si", 0.8333, 0.3333, 0.4263], ["Si", 0.0, 0.6667, 0.4263], ["Si", 0.0, 0.1667, 0.4263], ["C", 0.1667, 0.6667, 0.4143], ["C", 0.3333, 0.0, 0.4143], ["C", 0.1667, 0.1667, 0.4143], ["C", 0.3333, 0.5, 0.4143], ["C", 0.5, 0.8333, 0.4143], ["C", 0.5, 0.3333, 0.4143], ["C", 0.6667, 0.6667, 0.4143], ["C", 0.8333, 0.0, 0.4143], ["C", 0.6667, 0.1667, 0.4143], ["C", 0.8333, 0.5, 0.4143], ["C", 0.0, 0.8333, 0.4143], ["C", 0.0, 0.3333, 0.4143], ["Si", 0.1667, 0.6667, 0.3783], ["Si", 0.3333, 0.0, 0.3783], ["Si", 0.1667, 0.1667, 0.3783], ["Si", 0.3333, 0.5, 0.3783], ["Si", 0.5, 0.8333, 0.3783], ["Si", 0.5, 0.3333, 0.3783], ["Si", 0.6667, 0.6667, 0.3783], ["Si", 0.8333, 0.0, 0.3783], ["Si", 0.6667, 0.1667, 0.3783], ["Si", 0.8333, 0.5, 0.3783], ["Si", 0.0, 0.8333, 0.3783], ["Si", 0.0, 0.3333, 0.3783], ["C", 1.0, 0.5, 0.3664], ["C", 0.1667, 0.8333, 0.3664], ["C", 0.0, 0.0, 0.3664], ["C", 0.1667, 0.3333, 0.3664], ["C", 0.3333, 0.6667, 0.3664], ["C", 0.3333, 0.1667, 0.3664], ["C", 0.5, 0.5, 0.3664], ["C", 0.6667, 0.8333, 0.3664], ["C", 0.5, 1.0, 0.3664], ["C", 0.6667, 0.3333, 0.3664], ["C", 0.8333, 0.6667, 0.3664], ["C", 0.8333, 0.1667, 0.3664], ["Si", 1.0, 0.5, 0.3303], ["Si", 0.1667, 0.8333, 0.3303], ["Si", 0.0, 0.0, 0.3303], ["Si", 0.1667, 0.3333, 0.3303], ["Si", 0.3333, 0.6667, 0.3303], ["Si", 0.3333, 0.1667, 0.3303], ["Si", 0.5, 0.5, 0.3303], ["Si", 0.6667, 0.8333, 0.3303], ["Si", 0.5, 1.0, 0.3303], ["Si", 0.6667, 0.3333, 0.3303], ["Si", 0.8333, 0.6667, 0.3303], ["Si", 0.8333, 0.1667, 0.3303], ["C", 0.1667, 0.6667, 0.3183], ["C", 0.3333, 0.0, 0.3183], ["C", 0.1667, 0.1667, 0.3183], ["C", 0.3333, 0.5, 0.3183], ["C", 0.5, 0.8333, 0.3183], ["C", 0.5, 0.3333, 0.3183], ["C", 0.6667, 0.6667, 0.3183], ["C", 0.8333, 0.0, 0.3183], ["C", 0.6667, 0.1667, 0.3183], ["C", 0.8333, 0.5, 0.3183], ["C", 0.0, 0.8333, 0.3183], ["C", 0.0, 0.3333, 0.3183], ["H", 0.1667, 0.6667, 0.2979], ["H", 0.3333, 0.0, 0.2979], ["H", 0.1667, 0.1667, 0.2979], ["H", 0.3333, 0.5, 0.2979], ["H", 0.5, 0.8333, 0.2979], ["H", 0.5, 0.3333, 0.2979], ["H", 0.6667, 0.6667, 0.2979], ["H", 0.8333, 0.0, 0.2979], ["H", 0.6667, 0.1667, 0.2979], ["H", 0.8333, 0.5, 0.2979], ["H", 0.0, 0.8333, 0.2979], ["H", 0.0, 0.3333, 0.2979], ["Si", 0.0021, 0.4961, 0.0007], ["Si", 0.1589, 0.8199, 0.9992], ["Si", 0.0092, 0.998, 0.9985], ["Si", 0.1656, 0.3319, 0.9996], ["Si", 0.335, 0.6664, 0.9999], ["Si", 0.3357, 0.1693, 0.0001], ["Si", 0.4983, 0.501, 0.0002], ["Si", 0.671, 0.8367, 0.9989], ["Si", 0.4946, 0.0024, 0.9992], ["Si", 0.6695, 0.3402, 0.9989], ["Si", 0.8317, 0.6699, 0.9999], ["Si", 0.8303, 0.1668, 0.9994], ["C", 0.1678, 0.6625, 0.0126], ["C", 0.3264, 0.9961, 0.0112], ["C", 0.1686, 0.1672, 0.0118], ["C", 0.3315, 0.4985, 0.0121], ["C", 0.5019, 0.8367, 0.011], ["C", 0.5013, 0.3352, 0.0118], ["C", 0.6641, 0.6672, 0.0119], ["C", 0.8384, 0.0011, 0.0107], ["C", 0.6634, 0.168, 0.0113], ["C", 0.8358, 0.5029, 0.0117], ["C", 0.9994, 0.8307, 0.0122], ["C", 0.9984, 0.3287, 0.0123], ["Si", 0.1671, 0.6663, 0.048], ["Si", 0.3318, 0.9991, 0.0475], ["Si", 0.167, 0.1669, 0.0477], ["Si", 0.3329, 0.4997, 0.0478], ["Si", 0.5008, 0.8345, 0.0473], ["Si", 0.5006, 0.3339, 0.0477], ["Si", 0.6663, 0.667, 0.0477], ["Si", 0.8349, 0.0005, 0.0471], ["Si", 0.6661, 0.1672, 0.0474], ["Si", 0.834, 0.5008, 0.0476], ["Si", 0.0002, 0.8332, 0.0478], ["Si", 0.0001, 0.3324, 0.0479], ["C", 0.1667, 0.5, 0.0599], ["C", 0.3333, 0.8333, 0.0599], ["C", 0.1667, 1.0, 0.0599], ["C", 0.3333, 0.3333, 0.0599], ["C", 0.5, 0.6667, 0.0599], ["C", 0.5, 0.1667, 0.0599], ["C", 0.6667, 0.5, 0.0599], ["C", 0.8333, 0.8333, 0.0599], ["C", 0.6667, 1.0, 0.0599], ["C", 0.8333, 0.3333, 0.0599], ["C", 0.0, 0.6667, 0.0599], ["C", 0.0, 0.1667, 0.0599], ["Si", 0.1667, 0.5, 0.096], ["Si", 0.3333, 0.8333, 0.096], ["Si", 0.1667, 1.0, 0.096], ["Si", 0.3333, 0.3333, 0.096], ["Si", 0.5, 0.6667, 0.096], ["Si", 0.5, 0.1667, 0.096], ["Si", 0.6667, 0.5, 0.096], ["Si", 0.8333, 0.8333, 0.096], ["Si", 0.6667, 1.0, 0.096], ["Si", 0.8333, 0.3333, 0.096], ["Si", 0.0, 0.6667, 0.096], ["Si", 0.0, 0.1667, 0.096], ["C", 0.1667, 0.6667, 0.108], ["C", 0.3333, 0.0, 0.108], ["C", 0.1667, 0.1667, 0.108], ["C", 0.3333, 0.5, 0.108], ["C", 0.5, 0.8333, 0.108], ["C", 0.5, 0.3333, 0.108], ["C", 0.6667, 0.6667, 0.108], ["C", 0.8333, 0.0, 0.108], ["C", 0.6667, 0.1667, 0.108], ["C", 0.8333, 0.5, 0.108], ["C", 0.0, 0.8333, 0.108], ["C", 0.0, 0.3333, 0.108], ["Si", 0.1667, 0.6667, 0.144], ["Si", 0.3333, 0.0, 0.144], ["Si", 0.1667, 0.1667, 0.144], ["Si", 0.3333, 0.5, 0.144], ["Si", 0.5, 0.8333, 0.144], ["Si", 0.5, 0.3333, 0.144], ["Si", 0.6667, 0.6667, 0.144], ["Si", 0.8333, 0.0, 0.144], ["Si", 0.6667, 0.1667, 0.144], ["Si", 0.8333, 0.5, 0.144], ["Si", 0.0, 0.8333, 0.144], ["Si", 0.0, 0.3333, 0.144], ["C", 1.0, 0.5, 0.1559], ["C", 0.1667, 0.8333, 0.1559], ["C", 0.0, 0.0, 0.1559], ["C", 0.1667, 0.3333, 0.1559], ["C", 0.3333, 0.6667, 0.1559], ["C", 0.3333, 0.1667, 0.1559], ["C", 0.5, 0.5, 0.1559], ["C", 0.6667, 0.8333, 0.1559], ["C", 0.5, 1.0, 0.1559], ["C", 0.6667, 0.3333, 0.1559], ["C", 0.8333, 0.6667, 0.1559], ["C", 0.8333, 0.1667, 0.1559], ["Si", 1.0, 0.5, 0.1919], ["Si", 0.1667, 0.8333, 0.1919], ["Si", 0.0, 0.0, 0.1919], ["Si", 0.1667, 0.3333, 0.1919], ["Si", 0.3333, 0.6667, 0.1919], ["Si", 0.3333, 0.1667, 0.1919], ["Si", 0.5, 0.5, 0.1919], ["Si", 0.6667, 0.8333, 0.1919], ["Si", 0.5, 1.0, 0.1919], ["Si", 0.6667, 0.3333, 0.1919], ["Si", 0.8333, 0.6667, 0.1919], ["Si", 0.8333, 0.1667, 0.1919], ["C", 0.1667, 0.6667, 0.204], ["C", 0.3333, 0.0, 0.204], ["C", 0.1667, 0.1667, 0.204], ["C", 0.3333, 0.5, 0.204], ["C", 0.5, 0.8333, 0.204], ["C", 0.5, 0.3333, 0.204], ["C", 0.6667, 0.6667, 0.204], ["C", 0.8333, 0.0, 0.204], ["C", 0.6667, 0.1667, 0.204], ["C", 0.8333, 0.5, 0.204], ["C", 0.0, 0.8333, 0.204], ["C", 0.0, 0.3333, 0.204], ["H", 0.1667, 0.6667, 0.2244], ["H", 0.3333, 0.0, 0.2244], ["H", 0.1667, 0.1667, 0.2244], ["H", 0.3333, 0.5, 0.2244], ["H", 0.5, 0.8333, 0.2244], ["H", 0.5, 0.3333, 0.2244], ["H", 0.6667, 0.6667, 0.2244], ["H", 0.8333, 0.0, 0.2244], ["H", 0.6667, 0.1667, 0.2244], ["H", 0.8333, 0.5, 0.2244], ["H", 0.0, 0.8333, 0.2244], ["H", 0.0, 0.3333, 0.2244], ["Sr", 0.4425, 0.4069, 0.6999], ["O", 0.8552, 0.6799, 0.5543], ["Sr", 0.6077, 0.6862, 0.7543], ["O", 0.4592, 0.965, 0.5528], ["O", 0.4549, 0.1978, 0.7238], ["Sr", 0.5549, 0.3422, 0.7603], ["O", 0.7107, 0.2537, 0.7769], ["O", 0.0071, 0.4819, 0.9702], ["O", 0.4507, 0.2279, 0.8403], ["O", 0.585, 0.4022, 0.6651], ["Sr", 0.5348, 0.9056, 0.8825], ["O", 0.9036, 0.3186, 0.6729], ["O", 0.7898, 0.6529, 0.6204], ["O", 0.736, 0.0289, 0.9107], ["Sr", 0.5656, 0.6339, 0.641], ["O", 0.156, 0.3103, 0.9128], ["O", 0.3835, 0.5191, 0.6101], ["O", 0.5728, 0.6692, 0.7085], ["Sr", 0.3434, 0.4778, 0.8839], ["O", 0.3396, 0.9387, 0.609], ["O", 0.9421, 0.0106, 0.7293], ["O", 0.4887, 0.4944, 0.5541], ["Sr", 0.9443, 0.1025, 0.9427], ["O", 0.3406, 0.6646, 0.969], ["Sr", 0.6187, 0.1466, 0.8205], ["O", 0.6788, 0.8408, 0.9677], ["Sr", 0.9421, 0.9094, 0.6379], ["Sr", 0.4767, 0.1842, 0.6373], ["Sr", 0.6579, 0.1869, 0.94], ["Sr", 0.8398, 0.7978, 0.7053], ["O", 0.5866, 0.8742, 0.7774], ["Sr", 0.6546, 0.6574, 0.9399], ["O", 0.4764, 0.0076, 0.968], ["Sr", 0.3264, 0.3123, 0.5809], ["O", 0.3327, 0.8153, 0.7183], ["Sr", 0.8576, 0.5138, 0.5852], ["Sr", 0.5441, 0.8656, 0.6899], ["O", 0.6701, 0.8491, 0.555], ["Sr", 0.8413, 0.0949, 0.763], ["O", 0.1444, 0.5546, 0.786], ["Sr", 0.2485, 0.9767, 0.9441], ["O", 0.413, 0.4608, 0.7734], ["O", 0.7505, 0.5606, 0.7443], ["Sr", 0.1748, 0.5181, 0.94], ["O", 0.3455, 0.1815, 0.9685], ["Sr", 0.8843, 0.5449, 0.9449], ["O", 0.1521, 0.3133, 0.5542], ["Sr", 0.8409, 0.4943, 0.6466], ["Sr", 0.9002, 0.0538, 0.5792], ["O", 0.0268, 0.3659, 0.7352], ["O", 0.8149, 0.3788, 0.9085], ["O", 0.4827, 0.0444, 0.6702], ["O", 0.0325, 0.1671, 0.6198], ["Sr", 0.3257, 0.3237, 0.8154], ["Sr", 0.6648, 0.2508, 0.6962], ["Sr", 0.2763, 0.9795, 0.6986], ["Sr", 0.2098, 0.9072, 0.568], ["O", 0.8187, 0.1674, 0.9686], ["O", 0.8181, 0.2521, 0.8475], ["Sr", 0.5042, 0.9944, 0.7481], ["Sr", 0.1904, 0.5633, 0.7011], ["O", 0.3219, 0.6665, 0.5541], ["O", 0.5024, 0.4323, 0.9111], ["O", 0.4341, 0.9103, 0.8394], ["Sr", 0.6703, 0.6688, 0.5806], ["O", 0.2854, 0.4886, 0.8376], ["O", 0.7103, 0.0846, 0.72], ["O", 0.8199, 0.1794, 0.5549], ["Sr", 0.1601, 0.3982, 0.6446], ["O", 0.0788, 0.2466, 0.7921], ["O", 0.3485, 0.1523, 0.5535], ["O", 0.0347, 0.9879, 0.5537], ["O", 0.6774, 0.3599, 0.9681], ["Y", 0.1874, 0.4083, 0.765], ["O", 0.1416, 0.7868, 0.9685], ["Sr", 0.6137, 0.1645, 0.5766], ["O", 0.3285, 0.6697, 0.6616], ["Sr", 0.1606, 0.4903, 0.5824], ["O", 0.4335, 0.057, 0.8984], ["Sr", 0.9072, 0.2455, 0.8887], ["O", 0.8223, 0.6785, 0.9691], ["O", 0.8348, 0.9716, 0.6739], ["Sr", 0.5051, 0.8472, 0.9433], ["Y", 0.2304, 0.775, 0.6402], ["O", 0.0375, 0.9968, 0.9678], ["O", 0.1925, 0.3353, 0.689], ["Sr", 0.6009, 0.3179, 0.8841], ["Sr", 0.3024, 0.0034, 0.8597], ["O", 0.1681, 0.3286, 0.968], ["Sr", 0.3859, 0.7196, 0.8099], ["O", 0.0764, 0.5788, 0.6199], ["Sr", 0.481, 0.8173, 0.5863], ["O", 0.7089, 0.2794, 0.6178], ["Y", 0.9511, 0.1742, 0.702], ["O", 0.675, 0.3637, 0.5539], ["O", 0.3971, 0.6863, 0.9068], ["O", 0.0127, 0.5208, 0.5535], ["Sr", 0.9151, 0.4832, 0.7602], ["O", 0.0901, 0.8208, 0.6647], ["Sr", 0.0348, 0.3902, 0.8231], ["Sr", 0.7892, 0.1162, 0.6393], ["Y", 0.3415, 0.335, 0.9438], ["O", 0.6963, 0.8852, 0.6136], ["O", 0.4891, 0.4993, 0.9686]]}, "definitions": "The barrier for holes is the channel's valence edge less the insulator's, and that for electrons is the insulator's conduction edge less the channel's. By our own rule, the glass's valence edge passes over one filled level for every 20 anions, which in oxides usually puts it 0.2 to 0.7 eV under the highest, and with nitrogen can put it further. Its conduction edge passes over up to as many empty levels that are spread over fewer than ten atoms.", "run_times": ["r²SCAN and HSE06 on the channel's crystal (8 atoms): 8 s on 16 vCPUs (Intel Xeon).", "melt, quench and vibrations of the glass with PET-MAD, 6 runs (92 atoms): 932 to 1,535 s each on 4 vCPUs (AMD EPYC, Intel Xeon).", "r²SCAN relaxation of the glass in the DFT code, 6 runs (92 atoms): 457 to 1,590 s each on 16 vCPUs (Intel Xeon).", "levels of the glass in the DFT code, once with HSE06 and twice with dielectric-dependent PBE0, 6 runs (92 atoms): 335 to 701 s each on 16 vCPUs (Intel Xeon).", "melt and quench of the insulator on the channel with PET-MAD, 10 runs (272 atoms): 729 to 3,270 s each on 16 vCPUs (AMD EPYC, Intel Xeon).", "r²SCAN relaxation of the stack in the DFT code, 10 runs (368 atoms): 318 to 1,386 s each on 16 vCPUs (Intel Xeon)."]}